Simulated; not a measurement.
{"formula": "TlCr5Se8", "space_group": "C2/m", "property": "relaxed structure and ground state", "method": {"name": "r²SCAN0", "program": "dft", "in_general": "The crystal is relaxed with density functional theory in a plane-wave PAW code, using r²SCAN0, a hybrid of r²SCAN with a quarter of exact exchange, with spin. DFT starts from a learned potential's guess (PET-MAD or PET-OMat) where that lies near the starting structure, and from the starting structure too where the guess goes far. A few collinear magnetic orders are tried wherever a moment survives, and the relaxation keeps the starting symmetry unless such an order lowers it. All this is at 0 K, for perfectly ordered crystals, without zero-point energy, spin–orbit coupling, a Hubbard U or long-range dispersion forces. Here r²SCAN relaxes each crystal first and searches its magnetic orders. r²SCAN0 then relaxes it again on a coarser k-mesh, and its energy is corrected to the usual mesh by the change that r²SCAN shows between the two. In HSE06, where we tested it, that leaves an error of about 2 meV per atom in an insulator, and up to 20 in a metal. Where both functionals give a crystal no moments and a gap of over 0.15 eV, and r²SCAN shows that the coarser mesh displaces its structure, that is corrected in the same way.", "caveats": ["Spin–orbit coupling, which is left out, may narrow this gap. In our tests on 202 insulators with thallium, pooled over methods from PBE and r²SCAN to hybrids and G₀W₀, it took 0.15 eV off the gap in the median, and up to 1.0."]}, "values": {"volume_Å3_per_atom": 21.8, "density_g_per_cm3": 5.96, "formation_energy_eV_per_atom": -0.963, "band_gap_eV": 1.72, "least_direct_gap_eV": 1.88, "magnetic_order": "ferromagnetic", "net_spin_moment_μB_per_formula_unit": 15.0, "largest_atomic_spin_moment_μB": 3.06}, "structure": {"cell": {"a": 18.941, "b": 3.663, "c": 9.125, "beta": 105.42}, "sites": [["Tl", "2a", 0, 0, 0], ["Cr", "2d", 0, 0.5, 0.5], ["Cr", "4i", 0.1579, 0, 0.4742], ["Cr", "4i", 0.2046, 0, 0.8344], ["Se", "4i", 0.0764, 0, 0.6499], ["Se", "4i", 0.2621, 0, 0.3444], ["Se", "4i", 0.3299, 0, 0.0116], ["Se", "4i", 0.4167, 0, 0.677]], "relaxed_in": "r²SCAN0", "starting_structure": "a measured one from the Crystallography Open Database", "before_relaxation": {"space_group": "C2/m", "cell": {"a": 18.699, "b": 3.594, "c": 8.942, "beta": 104.7}, "sites": [["Tl", "2a", 0, 0, 0], ["Cr", "2d", 0, 0.5, 0.5], ["Cr", "4i", 0.1571, 0, 0.4819], ["Cr", "4i", 0.2046, 0, 0.8336], ["Se", "4i", 0.0738, 0, 0.6613], ["Se", "4i", 0.2604, 0, 0.3425], ["Se", "4i", 0.3319, 0, 0.007], ["Se", "4i", 0.415, 0, 0.6789]]}}, "measured": ["Measured at an unlisted temperature: a = 18.699 Å, b = 3.594 Å, c = 8.942 Å and β = 104.70° (Klepp and Boller, Journal of Solid State Chemistry 48, 388, 1983; COD 1536714). The relaxed volume is 5.0% larger. In the measured cell, the relaxed fractional coordinates put every atom within 0.13 Å of its measured place."], "notes_on_the_results": {"notes": ["Relaxed TlCr₅Se₈: space group C2/m, 14 atoms in the primitive cell, 21.80 Å³ per atom, 5.96 g/cm³", "Neighbours: Tl has 10 Se (4 at 3.47, 4 at 3.73 and 2 at 3.84 Å) and 2 Tl at 3.66 Å. Cr1 has 6 Se (4 at 2.50 and 2 at 2.54 Å) [CrSe₆ octahedron, angles 86 to 94°]. Cr2 and Cr3 have 6 Se at 2.49 to 2.66 Å [CrSe₆ octahedron, angles 85 to 98°]. Se1 has 4 Cr (3 at 2.50 and 1 at 2.56 Å) and 1 Tl at 3.84 Å. Se2 has 5 Cr (1 at 2.56, 2 at 2.64 and 2 at 2.66 Å). Se3 and Se4 have 3 Cr at 2.49 to 2.54 Å and 2 Tl at 3.47 to 3.73 Å. The shortest Cr–Cr distance is 3.17 Å.", "Formation energy: −0.963 eV per atom, from hcp Tl (space group P6_3/mmc), antiferromagnetic bcc Cr (space group Im-3m) and trigonal Se (space group P3_121).", "Magnetism: ferromagnetic, with a net moment of 15.00 μB per formula unit (μ₀M = 0.573 T). The moments within atomic spheres, whose radii are about 0.4 of each atom's shortest bond and so grow with it, are Cr1 3.00, Cr2 3.05, Cr3 3.06, Se1 −0.14, Se2 −0.12, Se3 −0.19, Se4 −0.16 μB. r²SCAN searched the magnetic orders from 27 collinear starts, and its best with opposed spins was then relaxed in r²SCAN0 too. In r²SCAN0 that lies 4.3 meV per Cr above parallel spins. In r²SCAN itself, the best order with opposed spins lies 3.5 meV per Cr above parallel spins.", "r²SCAN had relaxed the crystal to 21.74 Å³ per atom.", "Band gap (r²SCAN0): 1.72 eV, indirect, from the zone-boundary point k = (0, 0, 0.5) to a point near k = (0, 0.15, 0). Both edges belong to the majority spin. The least direct gap within one spin is 1.88 eV, at a point near k = (0, 0.15, 0). Spin–orbit coupling, which is left out, may narrow this gap. In our tests on 202 insulators with thallium, pooled over methods from PBE and r²SCAN to hybrids and G₀W₀, it took 0.15 eV off the gap in the median, and up to 1.0. On this structure r²SCAN's gap is 0.44 eV, from the zone-boundary point k = (1, 0, −0.5) to a point near k = (1, 0.47, −0.5), and its least direct gap within one spin is 0.65 eV. Here k is in the reciprocal axes of the conventional cell."]}, "run_times": {"this_calculation": ["r²SCAN single point, 10 runs: from 10 s (14 atoms, 20 k-points, spin-polarised) to 43 s (14 atoms, 60 k-points, spin-polarised, light settings) on 4 vCPUs, summing to 4.0 min.", "r²SCAN single point, 25 runs (spin-polarised): from 7 s (14 atoms, 80 k-points, light settings) to 45 s (28 atoms, 30 k-points, light settings) on 16 vCPUs, summing to 8.3 min.", "r²SCAN relaxation, 5 runs (spin-polarised): from 16 s (14 atoms, 144 k-points, 2 steps) to 33 s (28 atoms, 45 k-points, 6 steps) on 16 vCPUs (AMD EPYC), summing to 1.9 min.", "r²SCAN0 single point, 2 runs (14 atoms, spin-polarised): 38 s (20 k-points) and 46 s (36 k-points) on 16 vCPUs (AMD EPYC).", "r²SCAN0 single point (28 atoms, 10 k-points, spin-polarised): 80 s on 32 vCPUs (Intel Xeon).", "PBEsol+U single point, 12 runs (spin-polarised): from 9 s (14 atoms, 10 k-points) to 23 s (28 atoms, 5 k-points) on 4 vCPUs, summing to 3.3 min.", "PBEsol+U search for the lowest filling of the orbitals, 2 runs (spin-polarised, light settings): 14 s (14 atoms, 10 k-points) and 52 s (28 atoms, 5 k-points) on 4 vCPUs.", "r²SCAN0 single point (14 atoms, 20 k-points, spin-polarised): 3.5 min on 16 vCPUs (AMD EPYC).", "r²SCAN0 single point (28 atoms, 10 k-points, spin-polarised): 12 min on 32 vCPUs (Intel Xeon).", "r²SCAN0 relaxation (14 atoms, 20 k-points, spin-polarised, 4 steps): 3.9 min on 16 vCPUs (Intel Xeon).", "r²SCAN0 relaxation (28 atoms, 10 k-points, spin-polarised, 5 steps): 5.1 min on 32 vCPUs (Intel Xeon).", "r²SCAN single point with band energies, 3 runs (14 atoms, 144 k-points, spin-polarised): from 13 s (bands at 15 k-points) to 40 s (bands at 149 k-points) on 16 vCPUs (AMD EPYC), summing to 73 s.", "r²SCAN0 single point with band energies (14 atoms, 36 k-points, bands at 10 k-points, spin-polarised): 1.9 min on 16 vCPUs (AMD EPYC).", "Together these used 16 vCPU-hours."]}}